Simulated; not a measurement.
{"material": "amorphous Lu₀.₇Si₀.₃O₁.₆₅ on GaN", "family": "amorphous insulators on GaN and silicon carbide", "design": {"channel": "GaN", "host": "Lu", "guest": "Si", "share": 0.3, "nitrogen": 0}, "what": "one cell of amorphous Lu₀.₇Si₀.₃O₁.₆₅", "formula": "Lu28O66Si12", "method": "Quenched from the melt with the learned potential PET-MAD, which also gave the vibrations, and relaxed with its cell in r²SCAN (our DFT code). The gap with vibrations is from one snapshot, so its difference from the gap at rest is noisy. A gap is at Γ. It passes over one filled level for every 20 anions, and up to as many empty ones that are spread over fewer than ten atoms. The optical permittivity is from r²SCAN in VASP.", "check_against_measurements": {"summary": "Barriers for holes were compared with 18 photoemission values from three groups, mostly of simple oxides on GaN. A change of insulator within one group's values was 0.63 eV off, against 1.03 eV for predicting no change, but among the metal oxides alone it was hardly better than predicting no change. Barriers for electrons failed the same check (1.6 eV off, no better than no change), and oxynitrides, the interface's own dipole and the other properties are unchecked.", "properties": {"barrier for holes": {"bar": "missed, with an error in a change of 0.63 eV, where 0.5 was allowed and predicting no change gives 1.03", "least_change_taken_as_resolved": "0.65 eV"}}, "failed": {"barrier for electrons": "an error in a change of 1.63 eV, against a bar of 0.50 and 1.60 for predicting no change"}}, "known_limit": "Against 12 measured cases on GaN and SiC, ten of this method's conduction edges were within about 0.8 eV, as often high as low. MgO's was about 3 eV too low, and that of an oxide of Al and Ti 1.5 eV too high. So a change in the barrier for electrons between insulators was no better than predicting none.", "caveats": ["By our own rule, a cell is partly crystallised if its cations' strongest Bragg peak is over half a perfect crystal's. Glassy ones have 0.15 to 0.4 of it, and some lie between.", "The hybrid's gaps of these glasses can miss those of real films by about 2 eV either way. Silica's is 9.9 eV against a measured 8.9 (Afanas'ev and Stesmans, 2000), and MgO's barriers on GaN are 2.3 eV for holes and 0.1 for electrons, against a measured 1.2 and 2.8 (Supardan and colleagues, 2019)."], "quench_ps": 14.1, "partly_crystallised": false, "density_g_cm3": 7.264, "optical_permittivity_zz": 3.175, "gap_ev": {"r2scan": 4.253, "hse06": 5.392, "dielectric_dependent_pbe0": 6.753, "dielectric_dependent_pbe0_with_vibrations": 6.429}, "cations": {"Lu": {"anions_around": 6.214, "median_bond_angstrom": 2.253}, "Si": {"anions_around": 4.0, "median_bond_angstrom": 1.627}}, "largest_force_left_ev_angstrom": 0.021, "structure_from_learned_potential": {"lattice_angstrom": [[11.289, 0.0, 0.0], [0.0, 11.289, 0.0], [0.0, 0.0, 11.289]], "sites_fractional": [["O", 0.5192, 0.9146, 0.8549], ["Lu", 0.3216, 0.5255, 0.3484], ["Lu", 0.7036, 0.6103, 0.5474], ["Si", 0.4299, 0.4684, 0.6199], ["Lu", 0.836, 0.8407, 0.7259], ["Lu", 0.6661, 0.0995, 0.2938], ["O", 0.1369, 0.4701, 0.3335], ["O", 0.4298, 0.4284, 0.4774], ["O", 0.4864, 0.9757, 0.3676], ["O", 0.0217, 0.3198, 0.0171], ["O", 0.0643, 0.5645, 0.5926], ["O", 0.8109, 0.9522, 0.049], ["Si", 0.9116, 0.19, 0.2472], ["Si", 0.4163, 0.9937, 0.4921], ["O", 0.163, 0.5042, 0.0118], ["Si", 0.7364, 0.1569, 0.8084], ["Lu", 0.4256, 0.2178, 0.1745], ["Lu", 0.3941, 0.9252, 0.1918], ["Lu", 0.2027, 0.123, 0.5624], ["Lu", 0.1844, 0.8005, 0.4192], ["O", 0.0972, 0.7011, 0.8591], ["O", 0.8637, 0.7261, 0.1804], ["O", 0.3746, 0.4979, 0.9333], ["O", 0.1783, 0.2285, 0.7174], ["O", 0.2476, 0.269, 0.2727], ["Lu", 0.097, 0.3899, 0.6337], ["Lu", 0.6259, 0.9606, 0.007], ["O", 0.6998, 0.3842, 0.5141], ["O", 0.8485, 0.9348, 0.542], ["Si", 0.0481, 0.4422, 0.9478], ["O", 0.0944, 0.6766, 0.1502], ["O", 0.8764, 0.704, 0.5965], ["Si", 0.9909, 0.9409, 0.5137], ["O", 0.0147, 0.2878, 0.2744], ["O", 0.5395, 0.3331, 0.083], ["Lu", 0.5087, 0.335, 0.8938], ["O", 0.9157, 0.3187, 0.6002], ["Lu", 0.9569, 0.0352, 0.9596], ["Lu", 0.8283, 0.3478, 0.0269], ["O", 0.0785, 0.8536, 0.5886], ["O", 0.7299, 0.2547, 0.6986], ["O", 0.5475, 0.8225, 0.1153], ["O", 0.0641, 0.8797, 0.0656], ["Lu", 0.9614, 0.5736, 0.26], ["Lu", 0.7242, 0.5766, 0.8591], ["O", 0.8364, 0.1826, 0.9068], ["O", 0.6474, 0.7212, 0.4101], ["O", 0.6572, 0.1023, 0.4904], ["O", 0.7354, 0.9201, 0.2993], ["Lu", 0.8342, 0.1337, 0.5586], ["O", 0.6867, 0.4042, 0.9181], ["O", 0.3455, 0.5215, 0.1599], ["O", 0.4093, 0.1291, 0.5518], ["O", 0.3089, 0.7415, 0.7468], ["O", 0.3674, 0.186, 0.8564], ["O", 0.7645, 0.0362, 0.7366], ["O", 0.2921, 0.48, 0.6604], ["Lu", 0.1546, 0.8529, 0.7637], ["O", 0.6031, 0.1522, 0.8634], ["Lu", 0.4971, 0.7563, 0.7383], ["Lu", 0.6601, 0.8907, 0.4891], ["O", 0.553, 0.263, 0.3176], ["O", 0.301, 0.7805, 0.0603], ["O", 0.0199, 0.9274, 0.3763], ["Lu", 0.1587, 0.1868, 0.1077], ["O", 0.7788, 0.4971, 0.6975], ["O", 0.2164, 0.864, 0.2453], ["O", 0.8164, 0.4631, 0.1804], ["O", 0.2945, 0.3116, 0.0496], ["O", 0.5794, 0.5853, 0.182], ["O", 0.5156, 0.5838, 0.6353], ["Lu", 0.5463, 0.2689, 0.5089], ["Si", 0.7863, 0.3738, 0.6287], ["Lu", 0.4666, 0.055, 0.753], ["Si", 0.2938, 0.453, 0.0466], ["O", 0.926, 0.5198, 0.9623], ["O", 0.4857, 0.9208, 0.5961], ["O", 0.9837, 0.9186, 0.8225], ["O", 0.7887, 0.2284, 0.18], ["O", 0.9839, 0.098, 0.1592], ["O", 0.092, 0.4372, 0.8139], ["O", 0.1475, 0.2836, 0.4781], ["O", 0.6686, 0.7766, 0.6508], ["O", 0.0206, 0.0744, 0.5619], ["Lu", 0.2343, 0.5827, 0.8118], ["Lu", 0.6803, 0.7382, 0.2307], ["Lu", 0.6405, 0.4143, 0.2181], ["Si", 0.1377, 0.3278, 0.3426], ["O", 0.5576, 0.6546, 0.8892], ["O", 0.8119, 0.7377, 0.8813], ["O", 0.2622, 0.0227, 0.7434], ["O", 0.8597, 0.1317, 0.3652], ["O", 0.3045, 0.0749, 0.1348], ["O", 0.4928, 0.3552, 0.6884], ["Lu", 0.461, 0.6579, 0.0508], ["Lu", 0.9124, 0.9088, 0.2187], ["O", 0.1407, 0.1172, 0.9273], ["O", 0.3262, 0.6901, 0.4005], ["Lu", 0.9643, 0.7219, 0.9872], ["Si", 0.9648, 0.6273, 0.5136], ["Si", 0.1717, 0.7951, 0.1268], ["Si", 0.233, 0.1462, 0.8217], ["O", 0.5466, 0.0663, 0.1422], ["O", 0.8693, 0.5466, 0.4372], ["O", 0.0293, 0.6916, 0.4012], ["O", 0.2775, 0.9643, 0.4776]]}, "structure_after_r2scan": {"lattice_angstrom": [[11.073, 0.037, -0.279], [0.037, 11.599, 0.052], [-0.279, 0.052, 11.207]], "sites_fractional": [["O", 0.5218, 0.9135, 0.8514], ["Lu", 0.316, 0.5279, 0.3418], ["Lu", 0.7029, 0.6137, 0.5473], ["Si", 0.4321, 0.4677, 0.6138], ["Lu", 0.8353, 0.8399, 0.7308], ["Lu", 0.6718, 0.1029, 0.2916], ["O", 0.1287, 0.4656, 0.343], ["O", 0.4328, 0.4311, 0.47], ["O", 0.4833, 0.9743, 0.3681], ["O", 0.01, 0.3163, 0.0143], ["O", 0.07, 0.5648, 0.6179], ["O", 0.8106, 0.9526, 0.0421], ["Si", 0.9191, 0.1791, 0.2464], ["Si", 0.4157, 0.9969, 0.4911], ["O", 0.1441, 0.5001, 0.0274], ["Si", 0.7344, 0.1616, 0.8007], ["Lu", 0.4299, 0.2252, 0.1673], ["Lu", 0.3932, 0.9345, 0.188], ["Lu", 0.2037, 0.1206, 0.5677], ["Lu", 0.1914, 0.7998, 0.4273], ["O", 0.0956, 0.7063, 0.8611], ["O", 0.8652, 0.7233, 0.1826], ["O", 0.3545, 0.5085, 0.9236], ["O", 0.177, 0.2273, 0.7216], ["O", 0.2582, 0.2877, 0.271], ["Lu", 0.0999, 0.383, 0.6333], ["Lu", 0.6234, 0.961, 0.0098], ["O", 0.6947, 0.392, 0.503], ["O", 0.8482, 0.9316, 0.5448], ["Si", 0.0376, 0.4363, 0.9469], ["O", 0.1056, 0.6752, 0.1699], ["O", 0.8797, 0.7045, 0.606], ["Si", 0.992, 0.9343, 0.5167], ["O", 0.0248, 0.2759, 0.2682], ["O", 0.5536, 0.3396, 0.083], ["Lu", 0.5011, 0.3366, 0.8894], ["O", 0.917, 0.3163, 0.592], ["Lu", 0.9557, 0.0364, 0.9573], ["Lu", 0.8134, 0.3431, 0.0299], ["O", 0.0841, 0.8496, 0.5953], ["O", 0.7298, 0.2558, 0.686], ["O", 0.543, 0.826, 0.1115], ["O", 0.0582, 0.8683, 0.0691], ["Lu", 0.9618, 0.5738, 0.2727], ["Lu", 0.7254, 0.5707, 0.8527], ["O", 0.8363, 0.1856, 0.9041], ["O", 0.6493, 0.7252, 0.4068], ["O", 0.6603, 0.1046, 0.4849], ["O", 0.7339, 0.9222, 0.2928], ["Lu", 0.8392, 0.1298, 0.5614], ["O", 0.6805, 0.4027, 0.9025], ["O", 0.3484, 0.5243, 0.1537], ["O", 0.4119, 0.1287, 0.5504], ["O", 0.3048, 0.7428, 0.7376], ["O", 0.3713, 0.1823, 0.8659], ["O", 0.7621, 0.0419, 0.7331], ["O", 0.2917, 0.476, 0.6482], ["Lu", 0.1579, 0.8591, 0.7758], ["O", 0.6007, 0.1597, 0.8537], ["Lu", 0.4966, 0.7562, 0.736], ["Lu", 0.6581, 0.8911, 0.484], ["O", 0.5542, 0.2623, 0.3163], ["O", 0.2976, 0.7862, 0.062], ["O", 0.0178, 0.9161, 0.3793], ["Lu", 0.1546, 0.1997, 0.1101], ["O", 0.7855, 0.4918, 0.6925], ["O", 0.2238, 0.8654, 0.2521], ["O", 0.8165, 0.4571, 0.188], ["O", 0.2948, 0.3206, 0.0418], ["O", 0.5823, 0.591, 0.1794], ["O", 0.519, 0.5801, 0.6373], ["Lu", 0.5472, 0.2676, 0.5081], ["Si", 0.7874, 0.3742, 0.619], ["Lu", 0.4673, 0.0545, 0.7523], ["Si", 0.2855, 0.4595, 0.04], ["O", 0.9135, 0.5141, 0.9571], ["O", 0.4892, 0.9249, 0.597], ["O", 0.9853, 0.929, 0.817], ["O", 0.7928, 0.2175, 0.1759], ["O", 0.9908, 0.0895, 0.1606], ["O", 0.0885, 0.4314, 0.8166], ["O", 0.1533, 0.278, 0.4789], ["O", 0.666, 0.7748, 0.6467], ["O", 0.0247, 0.0648, 0.5623], ["Lu", 0.2138, 0.5883, 0.7808], ["Lu", 0.6801, 0.7422, 0.2281], ["Lu", 0.6389, 0.4242, 0.2323], ["Si", 0.1438, 0.3269, 0.3441], ["O", 0.558, 0.6554, 0.8895], ["O", 0.8149, 0.7321, 0.8809], ["O", 0.262, 0.026, 0.7505], ["O", 0.8692, 0.1272, 0.3668], ["O", 0.3005, 0.0865, 0.1454], ["O", 0.4923, 0.3544, 0.6845], ["Lu", 0.4557, 0.6608, 0.0446], ["Lu", 0.9136, 0.9048, 0.2136], ["O", 0.141, 0.1181, 0.9328], ["O", 0.3278, 0.683, 0.4095], ["Lu", 0.9679, 0.7053, 0.9927], ["Si", 0.9706, 0.6286, 0.5294], ["Si", 0.1735, 0.7937, 0.1359], ["Si", 0.2332, 0.1459, 0.8296], ["O", 0.5444, 0.07, 0.1381], ["O", 0.8734, 0.5492, 0.4486], ["O", 0.0388, 0.6852, 0.4178], ["O", 0.2739, 0.9678, 0.4799]]}, "run_times": ["r²SCAN and HSE06 on the channel's crystal in our DFT code (4 atoms): 11 s on 16 vCPUs (Intel Xeon).", "melt, quench and vibrations of the glass with PET-MAD, 6 runs (106 atoms): 915 to 2,769 s each on 4 vCPUs (AMD EPYC, Intel Xeon).", "r²SCAN relaxation of the glass in our DFT code, 6 runs (106 atoms): 252 to 762 s each on 16 vCPUs (AMD EPYC, Intel Xeon).", "levels of the glass in our DFT code, once with HSE06 and twice with dielectric-dependent PBE0, 6 runs (106 atoms): 599 to 794 s each on 16 vCPUs (Intel Xeon).", "melt and quench of the insulator on the channel with PET-MAD, 10 runs (283 atoms): 1,210 to 1,611 s each on 16 vCPUs (AMD EPYC).", "r²SCAN relaxation of the stack in our DFT code, 10 runs (373 atoms): 487 to 1,482 s each on 16 vCPUs (AMD EPYC, Intel Xeon)."]}